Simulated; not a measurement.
{"series": "Ions by the loss of CF3 from MMe(CF3), in the gas", "what_changes": "the central atom, M", "about": "These values are gathered from the members' own records, and the series may have further members that aren't given here. A pair of members is compared in the methods that have both. The methods disagree on it if two put it in opposite orders, each by more than any stated margin, and it's otherwise too close to tell if one is within that margin. Signs are counted likewise. A percentage is null where the mean size is within the margin. Agreement between methods doesn't show that they're right.", "quantities": [{"quantity": "the threshold at 0 K of dissociative attachment, with the electron on what is lost, in eV", "methods_and_checks": ["A threshold is the least energy that an electron has to bring for the parts at rest, with no barrier or resonance calculated, and a negative one means that the step gives out energy. Single points in PySCF, in a triple-zeta basis with diffuse functions (quadruple zeta for CCSD(T)), on ωB97X-D3(BJ) structures, with a shared spin–orbit shift and, unless the value is vertical, zero-point energy. A member may never have been made. Each ion has the lowest form that any start reached. Other isomers weren't searched for, and may lie lower. Thresholds of attachment aren't checked against measurements."], "members": [{"member": "e⁻ + ZnMe(CF3) → ZnMe + CF3⁻", "ωB97M-V": 1.45, "PBE0-D3(BJ)": 1.53, "r²SCAN-D4": 1.48, "B2GP-PLYP-D3(BJ)": 1.49, "CCSD(T)": 1.59}, {"member": "e⁻ + AlMe(CF3) → AlMe + CF3⁻", "ωB97M-V": -0.03, "PBE0-D3(BJ)": 0.37, "r²SCAN-D4": 0.46, "B2GP-PLYP-D3(BJ)": 0.19, "CCSD(T)": 0.06}, {"member": "e⁻ + GaMe(CF3) → GaMe + CF3⁻", "ωB97M-V": -0.39, "PBE0-D3(BJ)": -0.1, "r²SCAN-D4": -0.05, "B2GP-PLYP-D3(BJ)": -0.25, "CCSD(T)": -0.36}, {"member": "e⁻ + InMe(CF3) → InMe + CF3⁻", "ωB97M-V": -0.58, "PBE0-D3(BJ)": -0.36, "r²SCAN-D4": -0.32, "B2GP-PLYP-D3(BJ)": -0.56, "CCSD(T)": -0.63}, {"member": "e⁻ + SiMe(CF3) → SiMe + CF3⁻", "ωB97M-V": 1.43, "PBE0-D3(BJ)": 1.44, "r²SCAN-D4": 1.38, "B2GP-PLYP-D3(BJ)": 1.39, "CCSD(T)": 1.39}, {"member": "e⁻ + GeMe(CF3) → GeMe + CF3⁻", "ωB97M-V": 1.02, "PBE0-D3(BJ)": 1.15, "r²SCAN-D4": 1.1, "B2GP-PLYP-D3(BJ)": 1.1, "CCSD(T)": 1.06}, {"member": "e⁻ + SnMe(CF3) → SnMe + CF3⁻", "ωB97M-V": 0.69, "PBE0-D3(BJ)": 0.83, "r²SCAN-D4": 0.78, "B2GP-PLYP-D3(BJ)": 0.78, "CCSD(T)": 0.74}, {"member": "e⁻ + SeMe(CF3) → SeMe + CF3⁻", "ωB97M-V": 0.95, "PBE0-D3(BJ)": 1.15, "r²SCAN-D4": 1.11, "B2GP-PLYP-D3(BJ)": 1.01, "CCSD(T)": 1.01}, {"member": "e⁻ + TeMe(CF3) → TeMe + CF3⁻", "ωB97M-V": 0.43, "PBE0-D3(BJ)": 0.65, "r²SCAN-D4": 0.59, "B2GP-PLYP-D3(BJ)": 0.5, "CCSD(T)": 0.47}], "agreement": {"margin": 0.05, "all methods": {"on_each_member's_sign": {"agree": 7, "disagree": 0, "too_close_to_tell": 2}, "on_each_pair's_order": {"agree": 34, "disagree": 0, "too_close_to_tell": 2}}, "PBE0-D3(BJ) against ωB97M-V": {"on_each_member's_sign": {"agree": 8, "disagree": 0, "too_close_to_tell": 1}, "on_each_pair's_order": {"agree": 34, "disagree": 0, "too_close_to_tell": 2}, "mean_difference": 0.188, "mean_absolute_difference_as_percent_of_the_mean_size": 24.2, "mean_absolute_difference_in_changes_between_members_as_percent_of_their_mean_size": 15.1}, "r²SCAN-D4 against ωB97M-V": {"on_each_member's_sign": {"agree": 7, "disagree": 0, "too_close_to_tell": 2}, "on_each_pair's_order": {"agree": 34, "disagree": 0, "too_close_to_tell": 2}, "mean_difference": 0.173, "mean_absolute_difference_as_percent_of_the_mean_size": 23.8, "mean_absolute_difference_in_changes_between_members_as_percent_of_their_mean_size": 21.7}, "B2GP-PLYP-D3(BJ) against ωB97M-V": {"on_each_member's_sign": {"agree": 8, "disagree": 0, "too_close_to_tell": 1}, "on_each_pair's_order": {"agree": 35, "disagree": 0, "too_close_to_tell": 1}, "mean_difference": 0.0756, "mean_absolute_difference_as_percent_of_the_mean_size": 10.9, "mean_absolute_difference_in_changes_between_members_as_percent_of_their_mean_size": 9.4}, "CCSD(T) against ωB97M-V": {"on_each_member's_sign": {"agree": 8, "disagree": 0, "too_close_to_tell": 1}, "on_each_pair's_order": {"agree": 34, "disagree": 0, "too_close_to_tell": 2}, "mean_difference": 0.04, "mean_absolute_difference_as_percent_of_the_mean_size": 7.7, "mean_absolute_difference_in_changes_between_members_as_percent_of_their_mean_size": 7.5}}}, {"quantity": "the threshold at 0 K of dissociative ionisation, in eV", "methods_and_checks": ["A threshold is the least energy that an electron has to bring for the parts at rest, with no barrier or resonance calculated, and a negative one means that the step gives out energy. Single points in PySCF, in a triple-zeta basis with diffuse functions (quadruple zeta for CCSD(T)), on ωB97X-D3(BJ) structures, with a shared spin–orbit shift and, unless the value is vertical, zero-point energy. A member may never have been made. Each ion has the lowest form that any start reached. Other isomers weren't searched for, and may lie lower. The check that follows covers only the members that are marked as within it. On 16 measured thresholds of dissociative ionisation (of halomethanes, three hydrides and three carbonyls), ωB97M-V is off by a mean of 0.25 eV (2.1%), which passes the limit of 3% that was set beforehand, as do its trends."], "members": [{"member": "e⁻ + ZnMe(CF3) → ZnMe⁺ + CF3 + 2 e⁻", "ωB97M-V": 10.54, "PBE0-D3(BJ)": 10.33, "r²SCAN-D4": 10.43, "B2GP-PLYP-D3(BJ)": 10.38, "CCSD(T)": 10.6}, {"member": "e⁻ + AlMe(CF3) → AlMe⁺ + CF3 + 2 e⁻", "ωB97M-V": 9.54, "PBE0-D3(BJ)": 9.51, "r²SCAN-D4": 9.52, "B2GP-PLYP-D3(BJ)": 9.52, "CCSD(T)": 9.68}, {"member": "e⁻ + GaMe(CF3) → GaMe⁺ + CF3 + 2 e⁻", "ωB97M-V": 9.26, "PBE0-D3(BJ)": 9.12, "r²SCAN-D4": 9.18, "B2GP-PLYP-D3(BJ)": 9.17, "CCSD(T)": 9.29}, {"member": "e⁻ + InMe(CF3) → InMe⁺ + CF3 + 2 e⁻", "ωB97M-V": 8.67, "PBE0-D3(BJ)": 8.43, "r²SCAN-D4": 8.44, "B2GP-PLYP-D3(BJ)": 8.42, "CCSD(T)": 8.56}, {"member": "e⁻ + SiMe(CF3) → SiMe⁺ + CF3 + 2 e⁻", "ωB97M-V": 10.05, "PBE0-D3(BJ)": 10.04, "r²SCAN-D4": 10.05, "B2GP-PLYP-D3(BJ)": 10.0, "CCSD(T)": 10.17}, {"member": "e⁻ + GeMe(CF3) → GeMe⁺ + CF3 + 2 e⁻", "ωB97M-V": 9.75, "PBE0-D3(BJ)": 9.67, "r²SCAN-D4": 9.73, "B2GP-PLYP-D3(BJ)": 9.71, "CCSD(T)": 9.84}, {"member": "e⁻ + SnMe(CF3) → SnMe⁺ + CF3 + 2 e⁻", "ωB97M-V": 9.25, "PBE0-D3(BJ)": 9.11, "r²SCAN-D4": 9.15, "B2GP-PLYP-D3(BJ)": 9.16, "CCSD(T)": 9.28}, {"member": "e⁻ + SeMe(CF3) → SeMe⁺ + CF3 + 2 e⁻", "ωB97M-V": 11.63, "PBE0-D3(BJ)": 11.46, "r²SCAN-D4": 11.42, "B2GP-PLYP-D3(BJ)": 11.47, "CCSD(T)": 11.63}, {"member": "e⁻ + TeMe(CF3) → TeMe⁺ + CF3 + 2 e⁻", "ωB97M-V": 10.64, "PBE0-D3(BJ)": 10.47, "r²SCAN-D4": 10.4, "B2GP-PLYP-D3(BJ)": 10.46, "CCSD(T)": 10.57}], "agreement": {"margin": 0.05, "all methods": {"on_each_member's_sign": {"agree": 9, "disagree": 0}, "on_each_pair's_order": {"agree": 34, "disagree": 0, "too_close_to_tell": 2}}, "PBE0-D3(BJ) against ωB97M-V": {"on_each_member's_sign": {"agree": 9, "disagree": 0}, "on_each_pair's_order": {"agree": 35, "disagree": 0, "too_close_to_tell": 1}, "mean_difference": -0.132, "mean_absolute_difference_as_percent_of_the_mean_size": 1.3, "mean_absolute_difference_in_changes_between_members_as_percent_of_their_mean_size": 8.8}, "r²SCAN-D4 against ωB97M-V": {"on_each_member's_sign": {"agree": 9, "disagree": 0}, "on_each_pair's_order": {"agree": 34, "disagree": 0, "too_close_to_tell": 2}, "mean_difference": -0.112, "mean_absolute_difference_as_percent_of_the_mean_size": 1.1, "mean_absolute_difference_in_changes_between_members_as_percent_of_their_mean_size": 10.5}, "B2GP-PLYP-D3(BJ) against ωB97M-V": {"on_each_member's_sign": {"agree": 9, "disagree": 0}, "on_each_pair's_order": {"agree": 35, "disagree": 0, "too_close_to_tell": 1}, "mean_difference": -0.116, "mean_absolute_difference_as_percent_of_the_mean_size": 1.2, "mean_absolute_difference_in_changes_between_members_as_percent_of_their_mean_size": 8.5}, "CCSD(T) against ωB97M-V": {"on_each_member's_sign": {"agree": 9, "disagree": 0}, "on_each_pair's_order": {"agree": 34, "disagree": 0, "too_close_to_tell": 2}, "mean_difference": 0.0322, "mean_absolute_difference_as_percent_of_the_mean_size": 0.7, "mean_absolute_difference_in_changes_between_members_as_percent_of_their_mean_size": 9.3}}}, {"quantity": "the threshold at 0 K of dissociative attachment, with the electron on what remains, in eV", "methods_and_checks": ["A threshold is the least energy that an electron has to bring for the parts at rest, with no barrier or resonance calculated, and a negative one means that the step gives out energy. Single points in PySCF, in a triple-zeta basis with diffuse functions (quadruple zeta for CCSD(T)), on ωB97X-D3(BJ) structures, with a shared spin–orbit shift and, unless the value is vertical, zero-point energy. A member may never have been made. Each ion has the lowest form that any start reached. Other isomers weren't searched for, and may lie lower. Thresholds of attachment aren't checked against measurements."], "members": [{"member": "e⁻ + ZnMe(CF3) → ZnMe⁻ + CF3", "ωB97M-V": 2.48, "PBE0-D3(BJ)": 2.27, "r²SCAN-D4": 2.26, "B2GP-PLYP-D3(BJ)": 2.38, "CCSD(T)": 2.5}, {"member": "e⁻ + InMe(CF3) → InMe⁻ + CF3", "ωB97M-V": 1.16, "PBE0-D3(BJ)": 0.92, "r²SCAN-D4": 0.89, "B2GP-PLYP-D3(BJ)": 0.99, "CCSD(T)": 0.99}, {"member": "e⁻ + SiMe(CF3) → SiMe⁻ + CF3", "ωB97M-V": 2.56, "PBE0-D3(BJ)": 2.04, "r²SCAN-D4": 1.88, "B2GP-PLYP-D3(BJ)": 2.3, "CCSD(T)": 2.32}, {"member": "e⁻ + GeMe(CF3) → GeMe⁻ + CF3", "ωB97M-V": 2.14, "PBE0-D3(BJ)": 1.8, "r²SCAN-D4": 1.64, "B2GP-PLYP-D3(BJ)": 2.01, "CCSD(T)": 2.0}, {"member": "e⁻ + SnMe(CF3) → SnMe⁻ + CF3", "ωB97M-V": 1.71, "PBE0-D3(BJ)": 1.39, "r²SCAN-D4": 1.24, "B2GP-PLYP-D3(BJ)": 1.59, "CCSD(T)": 1.58}, {"member": "e⁻ + SeMe(CF3) → SeMe⁻ + CF3", "ωB97M-V": 1.13, "PBE0-D3(BJ)": 1.02, "r²SCAN-D4": 0.95, "B2GP-PLYP-D3(BJ)": 1.01, "CCSD(T)": 1.05}, {"member": "e⁻ + TeMe(CF3) → TeMe⁻ + CF3", "ωB97M-V": 0.65, "PBE0-D3(BJ)": 0.54, "r²SCAN-D4": 0.48, "B2GP-PLYP-D3(BJ)": 0.56, "CCSD(T)": 0.57}], "agreement": {"margin": 0.05, "all methods": {"on_each_member's_sign": {"agree": 7, "disagree": 0}, "on_each_pair's_order": {"agree": 19, "disagree": 1, "too_close_to_tell": 1}}, "PBE0-D3(BJ) against ωB97M-V": {"on_each_member's_sign": {"agree": 7, "disagree": 0}, "on_each_pair's_order": {"agree": 19, "disagree": 1, "too_close_to_tell": 1}, "mean_difference": -0.264, "mean_absolute_difference_as_percent_of_the_mean_size": 15.6, "mean_absolute_difference_in_changes_between_members_as_percent_of_their_mean_size": 19.1}, "r²SCAN-D4 against ωB97M-V": {"on_each_member's_sign": {"agree": 7, "disagree": 0}, "on_each_pair's_order": {"agree": 19, "disagree": 1, "too_close_to_tell": 1}, "mean_difference": -0.356, "mean_absolute_difference_as_percent_of_the_mean_size": 21.0, "mean_absolute_difference_in_changes_between_members_as_percent_of_their_mean_size": 25.7}, "B2GP-PLYP-D3(BJ) against ωB97M-V": {"on_each_member's_sign": {"agree": 7, "disagree": 0}, "on_each_pair's_order": {"agree": 19, "disagree": 1, "too_close_to_tell": 1}, "mean_difference": -0.141, "mean_absolute_difference_as_percent_of_the_mean_size": 8.4, "mean_absolute_difference_in_changes_between_members_as_percent_of_their_mean_size": 7.0}, "CCSD(T) against ωB97M-V": {"on_each_member's_sign": {"agree": 7, "disagree": 0}, "on_each_pair's_order": {"agree": 19, "disagree": 1, "too_close_to_tell": 1}, "mean_difference": -0.117, "mean_absolute_difference_as_percent_of_the_mean_size": 7.3, "mean_absolute_difference_in_changes_between_members_as_percent_of_their_mean_size": 10.8}}}]}